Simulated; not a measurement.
{"formula": "La7Mo7O30", "space_group": "R-3", "property": "surface energy and band edges", "of": {"face": "(1 0 -1 0)", "termination": "2 O (out of 5 O), with 2 O (out of 3 O) at 0.66 Å, La (out of LaO) at 1.03 Å, LaO at 1.19 Å, Mo at 1.33 Å, Mo (out of MoO) at 1.46 Å, O at 1.68 Å, O (out of MoO) at 2.10 Å, O (out of LaO) at 2.51 Å, O at 2.62 Å, O (out of 3 O) at 2.83 Å, 2 O at 3.16 Å, 3 O (out of 5 O) at 3.54 Å and LaMo at 4.07 Å beneath it as cut"}, "method": {"name": "r²SCAN+U (U = 2.7 eV on Mo) on a slab, with HSE06 for the band edges that are marked so", "program": "dft", "known_error": "Magnets with a gap are untested, and on ten faces of other crystals ionisation energies were on average 0.8 eV too low in r²SCAN and 0.4 eV off in HSE06, and up to 1.7 and 1.1 too low. No slab in those tests had a U."}, "notes": ["The slab was started in the crystal's magnetic order, and no other was tried at the face.", "The moments are sizes, for each element's outermost atoms, however deep those lie. Each is within a sphere whose radius is about 0.4 of its atom's shortest bond, so a change in that bond at the face changes the value by that alone.", "The cut isn't flat, but goes round some atoms.", "The cut breaks 13.6 La–O (2.55 to 2.56 Å) bonds per nm², for the two new faces together.", "With a U, the d or f electrons at a face may have several states, and no other was sought.", "The slab is bare and stoichiometric. A learned potential (PET-OMat) chose its cut and starting positions, from which r²SCAN+U relaxed it, with its middle held. A reconstruction may have been missed.", "The remaining notes are on the crystal's structure and ground state.", "The gap in r²SCAN+U may be too narrow, but a U on Mo or W can also open a gap in a crystal that is really a metal.", "r²SCAN+U can choose the wrong magnetic order, or give one to a crystal that really has none."], "caution": "The crystal's structure or ground state is in some doubt; see the notes after the results.", "structure": {"cell": {"a": 17.083, "c": 6.872}, "sites": [["La", "3a", 0, 0, 0], ["La", "18f", 0.0136, 0.2168, 0.3296], ["Mo", "3b", 0, 0, 0.5], ["Mo", "18f", 0.0088, 0.1964, 0.8291], ["O", "18f", 0.0373, 0.9279, 0.3048], ["O", "18f", 0.0421, 0.4224, 0.6622], ["O", "18f", 0.0522, 0.5936, 0.9738], ["O", "18f", 0.0558, 0.8832, 0.9595], ["O", "18f", 0.0951, 0.2391, 0.6396]], "relaxed_in": "r²SCAN+U (U = 2.7 eV on Mo)", "starting_structure": "a calculated one from the Materials Project", "slab": {"atoms": 220, "thickness_A": 24.7, "surface_cell": {"a": 6.87, "b": 17.08, "gamma": 90.0}}}, "values": {"surface_energy_J_per_m2": 0.54, "ionisation_energy_eV": 5.09, "electron_affinity_eV": 4.02, "ionisation_energy_hse06_eV": 4.92, "electron_affinity_hse06_eV": 3.78, "gap_at_face_eV": 1.07, "tensile_surface_stress_averaged_over_directions_N_per_m": 0.8, "outer_atoms_move_out_from_slab_middle_A": {"O": -0.1}, "moment_within_spheres_of_topmost_atoms_μB": {"Mo": 0.01}, "their_moment_within_spheres_in_the_crystal_μB": {"Mo": 0.02}}, "ground_state": {"method": "r²SCAN+U", "program": "dft", "energy_above_hull_meV_per_atom": 1, "magnetic_order": "ferromagnetic", "kind_of_order_is_decided_in_this_method": false}, "notes_on_the_results": {"notes": ["The slab's own levels were read only on its energy's coarse mesh, so its states may reach further into the gap.", "The remaining notes are on the crystal's structure and ground state.", "The magnetic order is undecided, since the lowest states are too close to rank with confidence.", "The gap depends on the order: in r²SCAN+U and on the same k-points, another state, with opposed spins and no net moment, has a gap that is 0.07 eV wider."]}, "run_times": {"this_property": ["The learned potential PET-OMat, first guess at the structure, which DFT may not use (44 atoms): 10 s on 4 vCPUs (Intel Xeon).", "The learned potential PET-OMat, screening and relaxations of candidate slabs, 6 runs: from 9 s (at most 96 atoms) to 22 min (at most 200 atoms, 11 faces) on 16 vCPUs (AMD EPYC), summing to 40 min.", "r²SCAN+U relaxation in a fixed cell (88 atoms, 6 k-points, spin-polarised, cell with vacuum, 12 steps): 24 min on 16 vCPUs (AMD EPYC).", "r²SCAN+U relaxation in a fixed cell, 4 runs (spin-polarised, cell with vacuum): from 13 min (132 atoms, 6 k-points, 5 steps) to 2.1 h (176 atoms, 3 k-points, 22 steps) on 32 vCPUs, summing to 4.3 h.", "r²SCAN+U single point, 6 runs (spin-polarised): from 38 s (44 atoms, 18 k-points) to 7.5 min (132 atoms, 2 k-points, cell with vacuum) on 16 vCPUs (AMD EPYC), summing to 16 min.", "r²SCAN+U single point, 4 runs (spin-polarised, cell with vacuum): from 3.7 min (132 atoms, 6 k-points) to 24 min (220 atoms, 6 k-points) on 32 vCPUs, summing to 44 min.", "r²SCAN+U single point with band energies (132 atoms, 6 k-points, bands at 17 k-points, spin-polarised, cell with vacuum): 8.9 min on 32 vCPUs (AMD EPYC).", "r²SCAN+U single point with band energies (44 atoms, 3×3×3 k-mesh, bands at 1 k-point, spin-polarised): 33 s on 16 vCPUs (AMD EPYC).", "HSE06 single point with band energies (44 atoms, 3×3×3 k-mesh, bands at 1 k-point, spin-polarised): 6.7 min on 32 vCPUs (AMD EPYC).", "PBEsol+U single point (44 atoms, 5 k-points, spin-polarised): 27 s on 4 vCPUs (AMD EPYC).", "HSE06 single point (44 atoms, 3×3×3 k-mesh, spin-polarised): 14 min on 16 vCPUs (AMD EPYC).", "HSE06 single point, 2 runs (spin-polarised, cell with vacuum): 1.8 h (88 atoms, 4 k-points) and 4.1 h (132 atoms, 2 k-points) on 32 vCPUs.", "r²SCAN+U single point with band energies, out of memory (220 atoms, 6 k-points, bands at 17 k-points, spin-polarised, cell with vacuum): 22 min on 32 vCPUs (Intel Xeon).", "Together these used 396 vCPU-hours.", "These runs were for 3 cuts of its faces together."]}}